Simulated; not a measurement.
{"formula": "Hf2Rh2Cu2InAl", "space_group": "P-4m2", "property": "Bader charges", "method": {"name": "r²SCAN, with Bader's analysis of the density", "program": "our DFT code", "known_error": "In our tests on over 100 crystals, our DFT code's and VASP's mean charges of an element differed by 0.01 e in the median, and by about 0.3 e at most, in perchlorates, where our DFT code's match a calculation with all the electrons."}, "notes": ["A Bader charge is not an oxidation state: in a salt it's usually smaller, and in an alloy it also counts how the atoms share the space.", "Our own script averages the atoms' charges, and gives any maximum of the density on a bond between two like atoms of a non-metal or metalloid to those atoms.", "Electrons between the atoms, as in an electride, count as an atom's unless the density has a maximum there.", "The values leave out spin–orbit coupling."], "values": {"mean_charges_e": {"Hf": 1.63, "Rh": -1.8, "Cu": -0.61, "In": 0.14, "Al": 1.43}, "mean_basin_volumes_Å3": {"Hf": 13.2, "Rh": 22.0, "Cu": 15.0, "In": 17.4, "Al": 8.6}}, "structure": {"cell": {"a": 4.453, "c": 6.386}, "sites": [["Hf", "1a", 0, 0, 0], ["Hf", "1c", 0.5, 0.5, 0.5], ["Rh", "2g", 0, 0.5, 0.266], ["Cu", "2g", 0, 0.5, 0.7351], ["In", "1b", 0.5, 0.5, 0], ["Al", "1d", 0, 0, 0.5]], "relaxed_in": "r²SCAN", "starting_structure": "a calculated one from the Open Quantum Materials Database"}, "ground_state": {"method": "r²SCAN", "program": "our DFT code", "energy_above_hull_meV_per_atom": 65, "magnetic_order": "none"}, "run_times": {"this_property": ["Our DFT code, r²SCAN single point with Bader charges (8 atoms, 720 k-points): 41 s on 4 vCPUs (AMD EPYC)."]}}